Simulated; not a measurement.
{"material": "amorphous SiO₂/largely crystalline HfO₂ with an oxide layer of 75% Th and 25% Ba", "family": "dipole layers between amorphous silica and largely crystalline hafnia", "design": {"dopant": "Th", "codopant": "Ba", "share": 25}, "added_cations_1e14_per_cm2": {"Ba": 1.81, "Th": 5.44}, "method": "Learned potentials made this structure. NEP89 quenched the two films, and PET-MAD relaxed them, and then, with every mass set to 25 u, melted the middle of the stack at 5000 K, held it at 3200 K for 4.5 ps, cooled it to 1400 K in 9 ps and then to 100 K, and relaxed it. r²SCAN at 500 eV (PAW, Γ point, dipole correction) then relaxed it for up to 12 steps, towards 0.12 eV/Å. Atoms tagged 0 stayed where the potentials put them, and those tagged 2 moved as one body. The undoped stacks' and crystalline oxides' values were calculated beforehand in the DFT code, with the same PAW files. A threshold shift is the vacuum step of a blank, which is the same stack with a layer of HfO₂, less this stack's.", "check_against_measurements": "This method missed its check: for six elements, differences between mean shifts were 0.32 V off, where 0.25 was allowed and predicting no change gives 0.44. That supports a large change's direction, and not its size. The other quantities are unchecked. No measured shift was compared for Ba. No measured shift was compared for Th.", "limits": "There is no silicon channel, gate metal or fixed charge, and the layer was put at the interface by hand. The potentials have no explicit long-range electrostatics. PET-MAD's energies favour large dipoles more than r²SCAN's do, so it probably exaggerates differences between layers. The slab's free faces can set its gap. The melt's height is fixed by an assumed volume for each oxide, which the added thickness mostly repeats.", "note": "This is one small glass. Its step scatters from glass to glass by 0.6 to 1.2 V, depending on the layer, so only the mean of many is a prediction. A state's shares are as the DFT code divides it among the atoms, and another division would give other shares.", "zero_of_the_shifts": "The blank only adds HfO₂ to HfO₂, which should shift nothing, yet its vacuum step lies 0.26 ± 0.05 V from that of the stack with no layer, for an unknown cause. So the zero of these shifts is unsure by about that much, and those from the blank were mostly more negative than the measured ones.", "threshold_shift_of_all_cells_V": {"mean": -0.793, "standard_error": 0.072, "cells": 128, "mean_from_the_stack_with_no_layer": -0.529}, "r2SCAN": {"vacuum_step_hafnia_less_silica_eV": -1.75, "slab_gap_eV": 3.278, "highest_filled_state_shares": {"O": 0.95, "Si": 0.05, "Hf": 0.0, "Th": 0.0, "Ba": 0.0}, "lowest_empty_state_shares": {"O": 0.51, "Si": 0.01, "Hf": 0.22, "Th": 0.24, "Ba": 0.02}, "threshold_shift_V": 0.474, "largest_force_left_eV_per_angstrom": 0.083, "dopants": {"Ba": {"effective_coordination_number": 6.15, "oxygen_bond_angstrom": 2.789, "share_of_its_oxygens_on_Si": 0.62, "share_of_its_oxygens_on_Hf": 0.62}, "Th": {"effective_coordination_number": 5.23, "oxygen_bond_angstrom": 2.308, "share_of_its_oxygens_on_Si": 0.57, "share_of_its_oxygens_on_Hf": 0.46}}, "Si_O_Si_bridges": 39, "oxygens_on_one_Si": 19, "O_O_bonds": 0}, "structure_from_the_learned_potentials": {"cell_angstrom": [10.5, 10.5, 30.0], "elements": "O O O O O O Si O Si Si Si O O O O O Si Si Si O O O O O O Si Si Si O O O Si O O O O Si O O O O Si O O O O Si Si O O Si Si O O Si O O O O O Si Si Si Si O O O Si O O O Si O O Hf O O Hf Hf Hf O O O Hf O O O O Hf O O O Hf O O Hf O O O O Hf O Hf O O Hf O O O O O O Hf Hf Hf O Hf Hf O O O Hf Hf O Hf O O O Hf O Hf O O O O O O O O Hf Hf O O Hf O Th O Ba O Th Th O O O Th O Ba O O O Th O O O Th O", "tags": "0100011001001011101011011001110111101000011011110111000011000001101010102222111211211221221221212221112212222111221111111222111212112121212222111111111111111111111111", "positions_angstrom": [[2.609, 7.785, 8.393], [4.54, 4.746, 14.262], [5.663, 5.964, 8.61], [4.306, 8.141, 6.444], [8.296, 1.01, 6.281], [7.457, 4.83, 11.474], [3.184, 5.272, 13.456], [8.242, 5.737, 7.605], [5.286, 4.387, 8.543], [7.475, 2.547, 16.328], [10.488, 8.053, 6.558], [6.395, 3.799, 7.534], [3.932, 1.202, 12.984], [2.153, 3.563, 5.824], [5.405, 3.774, 10.038], [0.524, 9.197, 9.955], [9.409, 7.782, 13.104], [8.825, 5.439, 6.118], [1.267, 7.679, 9.387], [3.838, 4.085, 7.882], [5.907, 0.284, 10.654], [2.03, 7.63, 10.934], [0.274, 1.742, 6.114], [7.569, 2.297, 10.338], [10.436, 0.85, 11.058], [6.728, 1.001, 6.611], [0.624, 3.317, 6.359], [4.538, 9.985, 10.057], [7.849, 6.834, 9.874], [10.047, 9.203, 12.648], [6.477, 1.127, 8.239], [7.139, 0.852, 9.706], [7.506, 1.359, 17.411], [8.318, 10.259, 9.975], [8.505, 9.41, 18.765], [6.797, 8.0, 7.629], [0.564, 4.486, 9.36], [1.538, 8.068, 6.041], [9.853, 0.628, 8.309], [2.889, 5.972, 6.369], [6.051, 10.086, 6.187], [3.169, 8.047, 11.958], [1.307, 3.425, 10.319], [4.785, 4.361, 5.465], [4.425, 8.724, 11.103], [1.106, 5.978, 9.427], [8.519, 8.569, 17.284], [9.972, 10.379, 9.756], [9.567, 6.902, 5.82], [9.526, 4.647, 9.985], [10.128, 0.332, 12.639], [8.663, 5.75, 10.758], [9.976, 4.324, 5.789], [4.895, 9.647, 8.509], [7.15, 6.618, 8.422], [6.222, 2.207, 5.628], [2.785, 9.034, 13.187], [2.068, 5.706, 14.546], [7.487, 4.775, 5.355], [0.604, 3.731, 7.913], [3.409, 4.463, 6.347], [5.507, 8.925, 7.191], [6.265, 3.812, 5.914], [6.642, 3.431, 11.053], [7.796, 7.956, 13.307], [0.049, 7.833, 8.21], [2.535, 4.037, 12.657], [2.859, 7.511, 6.809], [9.462, 6.502, 11.963], [9.984, 9.557, 6.209], [1.005, 0.935, 13.37], [9.77, 0.587, 6.702], [8.736, 3.497, 22.631], [1.743, 8.748, 22.637], [6.986, 10.162, 23.116], [3.486, 1.102, 24.645], [3.278, 5.908, 16.93], [8.662, 8.446, 20.618], [1.979, 3.359, 20.519], [5.238, 2.249, 24.219], [6.986, 4.665, 21.022], [5.582, 7.045, 15.384], [3.492, 8.794, 24.596], [1.573, 8.527, 20.385], [3.468, 9.965, 21.017], [1.739, 6.026, 22.828], [6.989, 6.353, 24.64], [6.624, 2.36, 20.044], [6.988, 4.912, 23.114], [1.739, 3.499, 22.633], [8.701, 0.914, 13.132], [5.241, 3.495, 22.632], [3.487, 10.161, 23.119], [10.039, 8.776, 16.764], [8.738, 8.746, 22.634], [3.444, 6.103, 18.978], [10.49, 6.353, 24.642], [5.237, 0.775, 22.83], [6.988, 1.104, 24.64], [10.23, 7.178, 20.304], [3.094, 0.135, 14.481], [0.011, 4.309, 20.824], [8.737, 2.25, 24.216], [3.489, 3.544, 24.59], [3.474, 4.807, 20.964], [1.74, 7.498, 24.22], [1.738, 0.776, 22.829], [10.488, 1.104, 24.643], [3.49, 6.351, 24.641], [9.027, 1.636, 19.761], [2.783, 9.18, 15.989], [3.813, 6.605, 12.639], [10.488, 10.163, 23.118], [3.488, 4.912, 23.114], [0.127, 5.64, 19.03], [3.802, 2.251, 20.589], [3.36, 0.61, 19.454], [8.361, 5.178, 16.821], [8.15, 7.018, 17.598], [3.411, 7.476, 20.579], [4.642, 4.383, 18.668], [5.239, 7.498, 24.216], [1.738, 2.249, 24.218], [10.487, 8.794, 24.594], [5.245, 3.727, 20.497], [6.928, 7.49, 20.559], [1.728, 1.878, 19.243], [8.738, 0.773, 22.828], [5.245, 8.52, 20.427], [5.236, 8.747, 22.631], [7.285, 0.67, 19.273], [10.403, 5.634, 16.941], [5.239, 6.024, 22.826], [1.61, 7.145, 18.64], [6.986, 8.795, 24.59], [10.461, 9.684, 20.997], [6.988, 3.546, 24.592], [7.034, 10.004, 20.963], [10.485, 3.546, 24.589], [10.488, 4.914, 23.115], [8.739, 7.498, 24.219], [8.739, 6.025, 22.828], [4.925, 7.532, 18.595], [8.556, 3.432, 20.467], [8.039, 5.427, 14.837], [2.359, 1.997, 11.525], [1.835, 4.612, 18.966], [10.369, 4.396, 13.94], [10.295, 7.196, 14.313], [6.41, 6.24, 13.646], [6.37, 0.847, 13.292], [3.312, 0.507, 10.171], [8.978, 3.167, 16.151], [6.626, 3.897, 16.84], [5.124, 8.737, 16.642], [6.632, 2.074, 15.045], [0.026, 0.827, 17.721], [5.028, 10.162, 14.794], [3.253, 1.933, 15.878], [7.299, 9.221, 16.473], [1.341, 7.356, 16.072], [6.092, 2.889, 12.435], [1.986, 9.774, 18.887], [8.859, 4.547, 18.807], [4.199, 3.862, 16.364], [5.225, 10.263, 18.922]]}, "structure_after_r2SCAN": {"cell_angstrom": [10.5, 10.5, 30.0], "elements": "O O O O O O Si O Si Si Si O O O O O Si Si Si O O O O O O Si Si Si O O O Si O O O O Si O O O O Si O O O O Si Si O O Si Si O O Si O O O O O Si Si Si Si O O O Si O O O Si O O Hf O O Hf Hf Hf O O O Hf O O O O Hf O O O Hf O O Hf O O O O Hf O Hf O O Hf O O O O O O Hf Hf Hf O Hf Hf O O O Hf Hf O Hf O O O Hf O Hf O O O O O O O O Hf Hf O O Hf O Th O Ba O Th Th O O O Th O Ba O O O Th O O O Th O", "tags": "0100011001001011101011011001110111101000011011110111000011000001101010102222111211211221221221212221112212222111221111111222111212112121212222111111111111111111111111", "positions_angstrom": [[2.609, 7.785, 8.393], [4.29, 4.629, 14.14], [5.663, 5.964, 8.61], [4.306, 8.141, 6.444], [8.296, 1.01, 6.281], [7.454, 4.756, 11.44], [2.973, 5.192, 13.32], [8.242, 5.737, 7.605], [5.286, 4.387, 8.543], [7.168, 2.387, 16.223], [10.488, 8.053, 6.558], [6.395, 3.799, 7.534], [3.786, 1.118, 12.965], [2.153, 3.563, 5.824], [5.413, 3.748, 10.022], [0.532, 9.22, 9.934], [9.197, 7.681, 13.046], [8.825, 5.439, 6.118], [1.251, 7.657, 9.363], [3.838, 4.085, 7.882], [5.864, 0.246, 10.65], [1.942, 7.569, 10.901], [0.274, 1.742, 6.114], [7.563, 2.225, 10.356], [10.287, 0.789, 11.106], [6.728, 1.001, 6.611], [0.624, 3.317, 6.359], [4.491, 9.958, 10.04], [7.829, 6.816, 9.878], [9.854, 9.099, 12.609], [6.477, 1.127, 8.239], [7.109, 0.799, 9.698], [7.216, 1.127, 17.222], [8.267, 10.178, 9.914], [8.181, 9.202, 18.595], [6.797, 8.0, 7.629], [0.54, 4.461, 9.352], [1.538, 8.068, 6.041], [9.853, 0.628, 8.309], [2.889, 5.972, 6.369], [6.051, 10.086, 6.187], [3.09, 7.976, 11.895], [1.237, 3.362, 10.294], [4.785, 4.361, 5.465], [4.35, 8.681, 11.064], [1.08, 5.948, 9.381], [8.31, 8.369, 17.129], [9.921, 10.344, 9.743], [9.567, 6.902, 5.82], [9.489, 4.606, 9.937], [9.954, 0.224, 12.675], [8.636, 5.7, 10.72], [9.976, 4.324, 5.789], [4.895, 9.647, 8.509], [7.15, 6.618, 8.422], [6.222, 2.207, 5.628], [2.669, 8.928, 13.114], [1.814, 5.758, 14.278], [7.487, 4.775, 5.355], [0.604, 3.731, 7.913], [3.409, 4.463, 6.347], [5.507, 8.925, 7.191], [6.265, 3.812, 5.914], [6.628, 3.363, 11.042], [7.575, 7.781, 13.125], [0.049, 7.833, 8.21], [2.338, 3.906, 12.6], [2.859, 7.511, 6.809], [9.446, 6.437, 11.913], [9.984, 9.557, 6.209], [0.85, 0.75, 13.426], [9.77, 0.587, 6.702], [8.342, 3.208, 22.418], [1.35, 8.459, 22.425], [6.593, 9.873, 22.903], [3.093, 0.813, 24.432], [2.942, 5.627, 16.745], [8.298, 8.167, 20.404], [1.598, 3.083, 20.308], [4.844, 1.96, 24.006], [6.602, 4.402, 20.82], [5.437, 6.783, 15.331], [3.098, 8.504, 24.383], [1.196, 8.272, 20.177], [3.086, 9.719, 20.79], [1.346, 5.737, 22.615], [6.596, 6.064, 24.427], [6.256, 2.14, 19.75], [6.594, 4.623, 22.902], [1.345, 3.21, 22.421], [8.542, 0.812, 13.196], [4.848, 3.206, 22.419], [3.094, 9.872, 22.907], [9.839, 8.625, 16.678], [8.344, 8.457, 22.421], [3.095, 5.845, 18.788], [10.096, 6.064, 24.43], [4.843, 0.486, 22.618], [6.595, 0.814, 24.428], [9.871, 6.918, 20.119], [2.9, 0.014, 14.442], [-0.366, 4.068, 20.637], [8.344, 1.961, 24.003], [3.096, 3.255, 24.377], [3.097, 4.529, 20.762], [1.347, 7.208, 24.007], [1.345, 0.487, 22.617], [10.094, 0.815, 24.43], [3.096, 6.062, 24.428], [8.668, 1.39, 19.606], [2.623, 9.005, 15.891], [3.704, 6.491, 12.507], [10.095, 9.874, 22.906], [3.095, 4.623, 22.901], [-0.22, 5.386, 18.832], [3.436, 1.983, 20.317], [2.969, 0.334, 19.201], [8.102, 5.011, 16.611], [7.996, 6.818, 17.508], [3.045, 7.214, 20.394], [4.307, 4.149, 18.479], [4.846, 7.209, 24.003], [1.345, 1.96, 24.005], [10.094, 8.505, 24.381], [4.871, 3.451, 20.292], [6.551, 7.244, 20.366], [1.319, 1.589, 19.076], [8.345, 0.484, 22.615], [4.87, 8.269, 20.212], [4.843, 8.458, 22.418], [6.954, 0.43, 19.091], [10.142, 5.383, 16.73], [4.846, 5.735, 22.613], [1.27, 6.885, 18.469], [6.592, 8.506, 24.378], [10.081, 9.413, 20.807], [6.595, 3.257, 24.379], [6.641, 9.755, 20.755], [10.092, 3.256, 24.376], [10.094, 4.624, 22.903], [8.345, 7.209, 24.006], [8.346, 5.736, 22.616], [4.577, 7.268, 18.409], [8.184, 3.2, 20.244], [7.8, 5.215, 14.648], [2.174, 1.856, 11.497], [1.471, 4.341, 18.775], [10.148, 4.323, 13.761], [9.976, 7.1, 14.322], [6.161, 6.07, 13.493], [6.136, 0.752, 13.246], [3.278, 0.49, 10.134], [8.674, 2.946, 15.967], [6.406, 3.756, 16.808], [4.927, 8.54, 16.487], [6.136, 2.039, 15.03], [-0.355, 0.71, 17.432], [4.859, 9.986, 14.686], [3.005, 1.681, 15.833], [7.128, 8.977, 16.247], [1.1, 7.19, 15.969], [6.04, 2.854, 12.418], [1.591, 9.509, 18.68], [8.552, 4.282, 18.588], [4.052, 3.655, 16.203], [4.872, 10.0, 18.673]]}, "run_times": ["melt and quench of 2 cells with the learned potential PET-MAD, 64 runs (166 atoms): 2,287 to 4,981 s each on 4 vCPUs (AMD EPYC, Intel Xeon).", "r²SCAN relaxation, 128 runs (166 atoms): 161 to 1,592 s each on 16 vCPUs (AMD EPYC, Intel Xeon).", "HSE06 single point, 4 runs (166 atoms): 442 to 631 s each on 16 vCPUs (AMD EPYC)."]}